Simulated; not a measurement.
{"formula": "LiH2PO2", "space_group": "C2/m", "property": "dielectric response", "method": {"name": "r²SCAN perturbation theory for the field, and r²SCAN+rVV10 finite displacements for the vibrations, at 0 K", "program": "our DFT code", "known_error": "In our tests against measurements, in r²SCAN, electronic permittivities of main-group and closed-shell compounds were typically 4% too high (65 crystals), but no tested crystal was molecular or hydrogen-bonded."}, "notes": ["The indices and the reflectance, at normal incidence, hold well below the gap and above the vibrations, and the polarisability is by Clausius and Mossotti's relation. A single permittivity is a mean over directions, and the single index and the reflectance follow from the mean electronic permittivity. The principal indices are listed lowest first, and the birefringence is their spread.", "Tensors have x along a and y in the plane of a and b, and a Born tensor is that of the atom at its site's listed position, with a row for each direction of the field. An element's sites are numbered in the structure's order.", "The listed frequencies are harmonic, at Γ and transverse, with each degenerate set given once, and a negative one is imaginary. Stability away from Γ wasn't calculated.", "The remaining notes are on the crystal's structure and ground state.", "The gap in r²SCAN+rVV10 is typically 20 to 30% too narrow, by our tests."], "values": {"static_permittivity": null, "electronic_permittivity": 2.2, "ionic_permittivity": null, "refractive_index": 1.48, "principal_refractive_indices": [1.447, 1.491, 1.514], "birefringence": 0.067, "reflectance_below_the_gap": 0.038, "electronic_polarisability_Å3_per_formula_unit": 4.99, "static_permittivity_tensor": null, "electronic_permittivity_tensor": [[2.29, 0, 0], [0, 2.09, 0], [0, 0, 2.22]], "born_charges_e": [{"site": "Li", "mean": 1.08, "tensor": [[1.19, 0, 0.04], [0, 1.04, 0], [-0.02, 0, 1.0]]}, {"site": "H", "mean": -0.23, "tensor": [[-0.19, 0.02, -0.01], [0.01, -0.29, 0.06], [-0.01, 0.08, -0.23]]}, {"site": "P", "mean": 2.2, "tensor": [[2.81, 0, -0.05], [0, 1.6, 0], [-0.03, 0, 2.19]]}, {"site": "O1", "mean": -1.41, "tensor": [[-1.79, 0, 0.58], [0, -1.01, 0], [0.57, 0, -1.42]]}, {"site": "O2", "mean": -1.4, "tensor": [[-1.85, 0, -0.55], [0, -1.06, 0], [-0.49, 0, -1.31]]}], "infrared_active_frequencies_cm-1": [64, 144, 290, 420, 452, 473, 473, 808, 957, 1062, 1103, 1152, 1184, 2391, 2394], "permittivity_that_each_adds": null, "other_optical_frequencies_cm-1": [-72, 50, 166, 186, 194, 223, 377, 425, 459, 582, 809, 961, 1087, 1119, 1168, 1191, 2394, 2407], "highest_polar_longitudinal_frequency_cm-1": 2403}, "structure": {"cell": {"a": 9.424, "b": 5.246, "c": 6.294, "beta": 110.16}, "sites": [["Li", "4g", 0, 0.2502, 0], ["H", "8j", 0.1462, 0.2115, 0.5696], ["P", "4i", 0.1872, 0, 0.7172], ["O", "4i", 0.0892, 0, 0.8628], ["O", "4i", 0.3567, 0, 0.8311]], "relaxed_in": "r²SCAN+rVV10", "starting_structure": "a measured one from the Crystallography Open Database"}, "ground_state": {"method": "r²SCAN+rVV10", "program": "our DFT code", "energy_above_hull_meV_per_atom": 55, "magnetic_order": "none"}, "repeats": [{"of": "the dielectric response", "report": ["Where the record gives no value, any figure that this repeat has for it isn't a value either.", "VASP calculated the response to a field from finite fields, and the vibrations at Γ from displacements in r²SCAN+rVV10, for the crystal as our DFT code relaxed it.", "Electronic permittivity ε∞, with the ions held: 2.11 along b, and from 2.24 to 2.30 in the plane of a and c, with a mean of 2.21. Well below the gap and above the vibrations, the mean gives a refractive index of 1.488, and the birefringence is 0.066. Light that passes straight through the layers has indices of 1.451 and 1.517, which differ by 0.066.", "Born charges in e, as means over directions: Li +1.07, H −0.23, P +2.20 (principal values +1.60, +2.18 and +2.81), O1 −1.40 (principal values −2.20, −1.01 and −1.00), O2 −1.40 (principal values −2.15, −1.05 and −1.00).", "The static permittivity is too unsure to count as a result. A vibration at Γ is imaginary, at 66i cm⁻¹, so in r²SCAN+rVV10 the crystal would distort, unless zero-point motion or heat holds it. The ions' response holds only at a minimum. Moving the atoms along the vibration at 66i cm⁻¹ would lower the space group to P-1. As calculated, the static permittivity would be 4.29 along b, and from 3.29 to 3.80 in the plane of a and c, with a mean of 3.80.", "Optical vibrations at Γ, without the longitudinal shift, run from 66i to 2402 cm⁻¹, and number 33. The lowest one's kinetic energy is 70% P and 29% H, and the highest one's 98% H. With the field that a long polar wave brings, the polar vibrations reach 2399 cm⁻¹ at most, so the highest frequency is still the 2402 of one that isn't polar.", "VASP's response to a field is on a fixed k-mesh, and unlike our DFT code's has no test of its own error. We set its finite fields up to 2.5 times as strong as those from which VASP warns of tunnelling.", "VASP gives no static permittivity. The ions' response is given only at a minimum."]}], "notes_on_the_results": {"notes": ["Light that passes straight through the layers has indices of 1.447 and 1.514, which differ by 0.067.", "The static permittivity is too unsure to count as a result. A vibration at Γ is imaginary, at 72i cm⁻¹, so in r²SCAN+rVV10 the crystal would distort, unless zero-point motion or heat holds it. The ions' response holds only at a minimum. Moving the atoms along the vibration at 72i cm⁻¹ would lower the space group to P-1. As calculated, the static permittivity would be 4.67 along b, and from 3.30 to 3.85 in the plane of a and c, with a mean of 3.94.", "The lowest optical vibration's kinetic energy is 70% P and 29% H, and the highest one's 98% H.", "The structure's symmetry forbids piezoelectricity.", "The remaining notes are on the crystal's structure and ground state.", "Its volume ends 5% smaller than in the measured structure from which it began. The calculation leaves out thermal and zero-point expansion."]}, "run_times": {"this_property": ["Our DFT code, r²SCAN+rVV10 finite-difference Γ-point phonons with their ground state (12 atoms, 72 k-points): 27 s on 16 vCPUs (AMD EPYC).", "Our DFT code, r²SCAN DFPT permittivity and Born charges with their ground state (12 atoms, 72 k-points, further k-points of its own for the field's response): 7 s on 16 vCPUs (AMD EPYC).", "Together these used 9.1 vCPU-minutes."]}}